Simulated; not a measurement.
{"formula": "Mo2CrFe3", "space_group": "R-3m", "property": "electric field gradients and quadrupole couplings", "method": {"name": "r²SCAN", "program": "dft", "known_error": "In our tests on 74 crystals, none a known magnet or with a U, 83 quadrupole couplings lay typically 10% from the measured ones, but small ones can be far off, and in four salts with nearly degenerate d orbitals Fe's Mössbauer splittings were mostly 1.6 to 3 times too large."}, "notes": ["The gradients are for atoms at rest. Vzz is the tensor's principal value of largest size. A coupling is the size of eQVzz/h, for the isotope's tabulated quadrupole moment Q (Stone, IAEA, INDC(NDS)-0833, 2021).", "The remaining notes are on the crystal's structure and ground state.", "r²SCAN puts the magnetic metals Cr, Fe and Co too low in energy beside many of their compounds, so one that has been made can seem unstable, most of all where that element is among its competing phases.", "r²SCAN can give a metal moments that are too large, or that the real one lacks, and can choose the wrong order."], "caution": "Some of these results are doubtful; see the notes after them.", "values": {"sites": {"Mo": {"Vzz_1e21_V_per_m2": 0.82, "asymmetry": 0.0, "isotope": "95Mo", "quadrupole_coupling_size_MHz": 0.435, "highest_NQR_line_MHz": 0.13}, "Cr": {"Vzz_1e21_V_per_m2": -0.83, "asymmetry": 0.0, "Vzz_axis": "along c", "isotope": "53Cr", "quadrupole_coupling_size_MHz": 3.0, "highest_NQR_line_MHz": 1.5}, "Fe": {"Vzz_1e21_V_per_m2": -3.84, "asymmetry": 0.09}}}, "structure": {"cell": {"a": 4.766, "c": 11.776}, "sites": [["Mo", "6c", 0, 0, 0.3741], ["Cr", "3a", 0, 0, 0], ["Fe", "9d", 0.5, 0, 0.5]], "relaxed_in": "r²SCAN", "starting_structure": "a calculated one from the Alexandria database"}, "ground_state": {"method": "r²SCAN", "program": "dft", "energy_above_hull_meV_per_atom": 199, "magnetic_order": "antiferromagnetic", "kind_of_order_is_decided_in_this_method": false}, "notes_on_the_results": {"notes": ["By Löwdin's projections, Cr's d orbitals hold 5.22 electrons, and dxy + dx²−y² − (dxz + dyz)/2 − dz² is −0.09, with z along the axis of Vzz. These counts move charge from anions to cations, so they compare only between sites with like neighbours, and to about 0.03 electron. A positive imbalance makes Vzz more positive, but uneven p orbitals, which aren't counted, often outweigh it.", "At Mo and Fe, a coarser mesh of k-points may change the gradient by up to a quarter, or by 0.04 × 10²¹ V/m² where it is small.", "The gradients are those of the magnetic state, whose order, uneven filling of the orbitals or slight distortion can give a site a gradient or an asymmetry that the structure's symmetry forbids. Where it makes a site's atoms differ, the largest is given. Vzz runs from +0.68 to +0.82 at Mo. An NQR line leaves out the hyperfine field of that order, which would split it.", "The remaining notes are on the crystal's structure and ground state.", "The magnetic order is undecided, since the lowest states are too close to rank with confidence.", "In its magnetic order, a distortion shifts atoms by up to 0.08 Å, which is averaged out in the structure that is given."]}, "run_times": {"this_property": ["r²SCAN single point with electric field gradients, 2 runs (12 atoms, spin-polarised): 47 s (784 k-points) and 59 s (1,323 k-points) on 16 vCPUs (AMD EPYC).", "r²SCAN single point (12 atoms, 784 k-points, spin-polarised): 43 s on 16 vCPUs (AMD EPYC).", "Together these used 40 vCPU-minutes."]}}